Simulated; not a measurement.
{"formula": "AgPtAsS2", "space_group": "Cmc2_1", "property": "Pockels effect", "method": {"name": "r²SCAN perturbation theory for χ⁽²⁾, the Raman tensors, the Born charges and the vibrations at Γ, in a clamped cell at 0 K and at low optical frequency", "program": "The DFT code, with our own scripts for combining those by Veithen, Gonze and Ghosez's formula", "known_error": "The error of these figures isn't known, since our tests against measurement counted no such run."}, "notes": ["A direction in square brackets is a lattice vector's.", "The values leave out spin–orbit coupling.", "The remaining notes are on the crystal's structure and ground state.", "r²SCAN puts Cu's and Ag's filled d levels too high, so such a compound's gap is typically 0.6 to 1.1 eV too narrow, and can close."], "caution": "Some of these results are doubtful; see the notes after them.", "structure": {"cell": {"a": 3.789, "b": 17.255, "c": 5.93}, "sites": [["Ag", "4a", 0, 0.0373, 0], ["Pt", "4a", 0, 0.316, 0.0099], ["As", "4a", 0, 0.2676, 0.4019], ["S", "4a", 0, 0.0989, 0.6107], ["S", "4a", 0, 0.3695, 0.6374]], "relaxed_in": "r²SCAN", "starting_structure": "a calculated one, made by putting other elements into a structure from the Materials Project or the Crystallography Open Database and relaxing it with the learned potential PET-OMat"}, "values": {"largest_r_pm_per_V": null, "largest_n3r_pm_per_V": null, "largest_n3r_over_the_permittivity_along_the_field_pm_per_V": null}, "ground_state": {"method": "r²SCAN", "program": "dft", "energy_above_hull_meV_per_atom": 0, "magnetic_order": "none"}, "notes_on_the_results": {"notes": ["This run failed a check, so its figures are only in these notes, as calculated, and aren't given as values. In r²SCAN the gap is only 0.24 eV, under our limit of 0.3 eV, below which a response of third order may be far off. In r²SCAN the least direct gap is only 0.61 eV, under our limit of 0.7 eV, below which a response of third order depends strongly on the gap, and may not be converged.", "The electrons' response keeps r²SCAN's own gap, which is about 0.4 eV on its k-mesh, though a mesh can miss the band edges. The cell is clamped, as above its acoustic resonances, so the part that a piezoelectric strain adds is left out.", "r in pm/V, with its electrons' and its ions' parts in brackets, and x, y and z along a, b and c: r₄₂ = −4.83 (−4.12, −0.71), r₂₃ = −4.67 (−4.73, +0.06), r₅₁ = +0.46 (+0.63, −0.17), r₁₃ = +0.37 (+0.60, −0.23), r₃₃ = −0.13 (−0.48, +0.35), and symmetry gives the rest.", "The largest coefficient for any polarisation of the light and direction of the field is 5.54 pm/V, for light polarised at θ = 54° from z and φ = 90° from x, and a field at θ = 56° from z and φ = 90° from x. The clamped permittivity along that field is 17.2.", "Of that coefficient, taken as positive, the electrons give +5.07 pm/V and the ions +0.47. The ions' largest parts come from the vibrations at 127 cm⁻¹ (+0.35 pm/V, with its kinetic energy 69% on Pt and 18% on Ag) and 194 cm⁻¹ (+0.26 pm/V, with 56% on As, 24% on Pt and 19% on S).", "The electrons' refractive index n at low frequency is 4.148 for light polarised along a, 3.768 along b and 4.037 along c. A field E changes the refractive index n by −n³rE/2.", "The product n³r reaches 320 pm/V, for about the same light and field as r.", "The ratio of n³r to the clamped permittivity along the field reaches 19.3 pm/V, for light polarised at θ = 46° from z and φ = 90° from x, and a field along [011]. There n is 3.891, the clamped permittivity is 16.4, and r is 5.37 pm/V, of which the electrons give +4.76 pm/V and the ions +0.61. The ions' largest parts come from the vibrations at 127 cm⁻¹ (+0.42 pm/V, with its kinetic energy 69% on Pt and 18% on Ag) and 374 cm⁻¹ (+0.18 pm/V, with 74% on S and 26% on As)."]}, "run_times": {"this_property": ["r²SCAN DFPT Raman tensors and χ⁽²⁾ with their ground state (10 atoms, 48 k-points, 1,296-point k-mesh for the density and further k-points of its own for the field's response): 26 min on 16 vCPUs (Intel Xeon).", "r²SCAN DFPT Γ-point phonons, permittivity and Born charges with their ground state (10 atoms, 240 k-points, 675-point k-mesh for the density and further k-points of its own for the field's response): 5.7 min on 16 vCPUs (Intel Xeon).", "Together these used 8.3 vCPU-hours."]}}